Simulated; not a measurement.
{"formula": "SrGe2B2O8", "space_group": "Pnma", "property": "surface energy and band edges", "of": {"face": "(0 0 1)", "termination": "SrO3, with 2 B at 0.17 Å beneath it as cut"}, "method": {"name": "r²SCAN on a slab, with HSE06 for the band edges that are marked so", "program": "dft", "known_error": "In our tests on ten faces, ionisation energies were on average 0.4 eV off in HSE06 and 0.8 in r²SCAN, and up to 1.1 and 1.7 too low (MgO), and seven faces' affinities 0.3 and 0.4 eV off on average, and up to 0.9 and 1.2; the surface energy is untested."}, "notes": ["The cut parts groups that share a corner in the crystal, and leaves the bridging O on only one of them. Such a face may bond again in a way that wasn't found, and lie much lower.", "The band edges are the crystal's own, and leave out the face's states in the gap.", "The cut breaks 6.0 B–O (1.49 Å) and 6.0 Sr–O (2.60 Å) bonds per nm², for the two new faces together.", "The slab is bare and stoichiometric. A learned potential (PET-OMat) chose its cut and starting positions, from which r²SCAN relaxed it, with its middle held. A reconstruction may have been missed.", "The remaining notes are on the crystal's structure and ground state.", "The gap in r²SCAN is typically 20 to 30% too narrow, by our tests."], "structure": {"cell": {"a": 8.271, "b": 8.116, "c": 9.175}, "sites": [["Sr", "4c", 0.1117, 0.25, 0.0702], ["Ge", "8d", 0.052, 0.0528, 0.6898], ["B", "8d", 0.2408, 0.0859, 0.4183], ["O", "4c", 0.3075, 0.25, 0.4357], ["O", "4c", 0.4697, 0.25, 0.8288], ["O", "8d", 0.108, 0.0862, 0.3145], ["O", "8d", 0.1246, 0.0267, 0.8674], ["O", "8d", 0.1951, 0.0038, 0.558]], "relaxed_in": "r²SCAN", "starting_structure": "a measured one from the Crystallography Open Database", "slab": {"atoms": 156, "thickness_A": 27.5, "surface_cell": {"a": 8.12, "b": 8.27, "gamma": 90.0}}}, "values": {"surface_energy_J_per_m2": 0.8, "ionisation_energy_eV": 7.22, "electron_affinity_eV": 2.52, "ionisation_energy_hse06_eV": 8.09, "electron_affinity_hse06_eV": 2.15, "gap_at_face_eV": 4.1, "filled_surface_states_above_valence_top_eV": 0.59, "tensile_surface_stress_averaged_over_directions_N_per_m": -0.5, "outer_atoms_move_out_from_slab_middle_A": {"Sr": -0.05, "O": {"least": -0.18, "greatest": 0.03}}}, "ground_state": {"method": "r²SCAN", "program": "dft", "energy_above_hull_meV_per_atom": 6, "magnetic_order": "none"}, "notes_on_the_results": {"notes": ["Another cut of this face gives 0.79 J/m²."]}, "run_times": {"this_property": ["The learned potential PET-OMat, first guess at the structure, which DFT may not use (52 atoms): 10 s on 4 vCPUs (Intel Xeon).", "The learned potential PET-OMat, screening and relaxations of candidate slabs, 4 runs: from 4.0 min (at most 128 atoms, 1 face) to 25 min (at most 200 atoms, 6 faces) on 16 vCPUs (AMD EPYC), summing to 45 min.", "r²SCAN relaxation in a fixed cell, 8 runs (4 k-points, cell with vacuum): from 36 s (156 atoms, 7 steps) to 2.2 min (104 atoms, 11 steps) on 16 vCPUs, summing to 10 min.", "r²SCAN single point, 14 runs: from 10 s (104 atoms, 2 k-points, cell with vacuum) to 70 s (104 atoms, 9 k-points, cell with vacuum) on 16 vCPUs, summing to 8.1 min.", "r²SCAN single point (52 atoms, 24 k-points): 27 s on 4 vCPUs (Intel Xeon).", "r²SCAN single point with band energies, 5 runs: from 26 s (52 atoms, 3×3×3 k-mesh, bands at 1 k-point) to 4.9 min (156 atoms, 9 k-points, bands at 16 k-points, cell with vacuum) on 16 vCPUs (Intel Xeon), summing to 16 min.", "r²SCAN single point with band energies (52 atoms, 8 k-points, bands at 1 k-point): 23 s on 4 vCPUs (Intel Xeon).", "HSE06 single point, 5 runs: from 35 s (52 atoms, 8 k-points) to 4.2 min (104 atoms, 4 k-points, cell with vacuum) on 16 vCPUs, summing to 12 min.", "Together these used 24 vCPU-hours.", "These runs were for 4 cuts of its faces together."]}}